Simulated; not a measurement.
{"property": "hyperfine couplings of a paramagnetic defect, as ESR and ENDOR would see them", "host": "orthorhombic Si₂N₂O", "formula": "Si2N2O", "defect": "a vacancy of O", "symbol": "v_O", "charge": -1, "spin_S": "1/2", "method": "Every coupling is calculated by DFT, and not measured, in the plane-wave PAW program VASP 6.6.1 (a patched build), with the tensors as in Szász, Hornos, Marsman and Gali (Phys. Rev. B 88, 075202). Each is under its method's name: the screened hybrid HSE06; DD-PBE0, an unscreened hybrid with a share of 1/ε∞ = 0.311 of exact exchange (with ε∞ from r²SCAN in our DFT code); the meta-GGA r²SCAN; or the GGA PBEsol. With less exact exchange a trapped carrier tends to spread further. The cell has 160 sites, on r²SCAN's lattice from our DFT code, with the Γ point alone, a cutoff of 400 eV and the PAW files N, O and Si_GW. The starting structure and the spin came from an earlier search over sites, shapes and spins, in r²SCAN and HSE06 in our DFT code. HSE06 relaxed it at that spin, aiming at forces under 0.05 eV/Å. Each method was then made self-consistent at that one structure and spin, from HSE06's orbitals. The contact term includes VASP's perturbative term for the core's polarisation at N and O, which VASP finds with a GGA's potential in every method. It leaves out the frozen core's polarisation at Si. The calculation is scalar-relativistic, with no spin–orbit coupling, and so has no g shift and no orbital term. It has no vibrations either. Nuclear spins, moments and abundances are from EasySpin's table, after Stone (IAEA INDC(NDS)-0658 and 0650).", "lab_check": "For nuclei other than transition-metal guests' own, the method passed its check against 73 measured couplings of 45 centres: HSE06's median error in a coupling's size was 7%, with 65 within 30%. DD-PBE0's was 7%, r²SCAN's 10% and PBEsol's 19%. HSE06's median error in 16 measured quadrupole couplings' sizes was 8%, and 58 of 71 centres had the point group of their source's model. Signs weren't checked, and many of the measured values were read from abstracts or from others' tables. Another 8 measured centres have no finished calculation.", "known_error": "In tests in HSE06 on a few centres, the largest coupling of the atom with the most spin changed by up to 7% in a cell twice as large (5 centres, in SiC, AlN, Si₃N₄ and HfO₂), by up to 3% with a higher cutoff and finer grids (9 centres), and by under 1% when relaxed further (10). In the first two of those tests, weaker couplings changed by up to 11% and 6%. All of those were at the Γ point. For five more centres in smaller cells of InGaZnO₄, In₂O₃ and ZnO, three of them at a mean-value point, the higher cutoff and finer grids changed none by over 4%. In narrower gaps the spin reaches further, and the errors are larger: for Se⁺ in Si, in PBEsol, 512 sites on a mesh changed the nearest Si's coupling by about 20%, and a weaker one by over a factor of two. Each PAW file was tested on a few small radicals or free ions, against all-electron X2C in PySCF in the same functional, with the coupling's operator by our own code. Each isotope below has VASP's error in a for the worst test with s-like spin, and for the worst with pure p or d spin, whose a comes from polarisation alone, where there was such a test. Those errors are percentages of the all-electron HSE06 value, and a positive one lies on the side away from zero. With p or d spin, much of r²SCAN's and PBEsol's difference from HSE06 in a is this error in the core's treatment, so b and the atoms' spins compare the functionals more fairly. The field gradients weren't tested in that way. Quadrupole couplings of B, Zn, Ga, Ge and In may be somewhat off. Searching 61 defects again, with three times the random moves, found a lower state at 7 of their 183 stable charges (4%).", "definitions": "Couplings are for H = S·A·I, with the state's whole spin S, and include the sign of the isotope's magnetic moment. The isotropic part a is the contact term. The axial part b is half of the dipolar principal value of largest size, so an axial tensor has a + 2b along its axis and a − b across it. At g = 2, 28.0 MHz splits a line by 1 mT. Vzz is the electric field gradient's principal value of largest size, and η is |Vxx − Vyy|/|Vzz|. In the methods other than HSE06, b and Vzz are from the principal values whose axes lie nearest to HSE06's. An atom's spin is the net spin, in electrons, of all the space that is nearer to it than to any other atom, so a vacancy's is shared among its neighbours. The parts by angular momentum are those within its PAW sphere, which misses much of a diffuse orbital and can take in some of a neighbour's. Places are in Å from the defect's middle. They and the axes are in the Cartesian frame of the primitive cell below. A small v is a vacancy.", "structure_in_HSE06": {"in_words": "A 2-fold site of O is empty. Of the host's other atoms, these have drawn together: Si–Si from 3.14 to 2.38 Å.", "atoms_as_element_x_y_z_spin": ["Si -1.19 0.34 -0.20 0.28", "Si 1.19 0.34 -0.22 0.26"]}, "spin_on_all_atoms_by_element": {"HSE06": {"N": 0.26, "O": 0.07, "Si": 0.68}, "DD-PBE0": {"N": 0.26, "O": 0.07, "Si": 0.68}, "r²SCAN": {"N": 0.26, "O": 0.07, "Si": 0.67}, "PBEsol": {"N": 0.26, "O": 0.07, "Si": 0.67}}, "isotopes": {"²⁹Si": {"I": "1/2", "γ/2π_MHz/T": -8.465, "natural_abundance_percent": 4.6832, "tests_on_radicals": {"with s-like spin": {"all_electron_a_in_HSE06_MHz": -416, "VASP's_error_percent": {"HSE06": 1, "r²SCAN": -5, "PBEsol": 2}}, "with pure p spin": {"all_electron_a_in_HSE06_MHz": -145, "VASP's_error_percent": {"HSE06": 3, "r²SCAN": -15, "PBEsol": 8}}, "VASP's_error_in_b_in_HSE06_percent": -1}}, "¹⁴N": {"I": "1", "γ/2π_MHz/T": 3.078, "Q_barn": 0.02044, "natural_abundance_percent": 99.632, "tests_on_radicals": {"with s-like spin": {"all_electron_a_in_HSE06_MHz": 127, "VASP's_error_percent": {"HSE06": 2, "r²SCAN": 13, "PBEsol": 5}}, "with pure p spin": {"all_electron_a_in_HSE06_MHz": 26.2, "VASP's_error_percent": {"HSE06": 6, "r²SCAN": 67, "PBEsol": 22}}, "VASP's_error_in_b_in_HSE06_percent": 3}}, "¹⁷O": {"I": "5/2", "γ/2π_MHz/T": -5.774, "Q_barn": -0.0256, "natural_abundance_percent": 0.038, "tests_on_radicals": {"with s-like spin": {"all_electron_a_in_HSE06_MHz": -275, "VASP's_error_percent": {"HSE06": 3, "r²SCAN": 15, "PBEsol": 6}}, "with pure p spin": {"all_electron_a_in_HSE06_MHz": -58.8, "VASP's_error_percent": {"HSE06": 5, "r²SCAN": 69, "PBEsol": 19}}, "VASP's_error_in_b_in_HSE06_percent": 2}}}, "about_the_shells": "No symmetry was imposed on the runs. The approximate point group has those of the crystal's operations that keep the nearby atoms within 0.07 Å (0.2 Å in a flexible network, if its bonds match), and the main spins and their couplings within 15%, in HSE06 or on a mesh if one was run. Spins and tensors are averaged over it, since the supercell and its k-point often have less symmetry than the defect. Where they split like nuclei by more than that, the group found is too low. A shell is the nuclei of one element that lie about as far from the defect's middle and whose principal values match within about 5% of the largest, by symmetry or by chance. Its values are their mean, and its place, neighbours and axis are those of one of them. Only the defect's own atoms, those with the most spin and the most strongly coupled are given, and none that lies nearly as close to the defect's image in the next cell. The values are for one frozen structure, whose spin can be gathered on fewer atoms than ESR finds. A real centre that hops or tunnels between like distortions shows their average, and one on another of the host's sites may differ.", "approximate_point_group": "C1", "shells": [{"nucleus": "²⁹Si", "count": 1, "place_Å": "-2.84 3.05 -0.25", "from_the_nearest_atom_with_the_most_spin_Å": 3.18, "neighbours": "1 O at 1.64 Å and 3 N at 1.72 to 1.74 Å", "spin_on_each_atom": {"HSE06": 0.013, "DD-PBE0": 0.012, "r²SCAN": 0.014, "PBEsol": 0.014}, "spin_in_its_sphere_in_HSE06": {"s": 0.006, "p": 0.006}, "isotropic_a_MHz": {"HSE06": -60.5, "DD-PBE0": -57.9, "r²SCAN": -64.9, "PBEsol": -69.8}, "axial_b_MHz": {"HSE06": -2.17, "DD-PBE0": -2.16, "r²SCAN": -2.26, "PBEsol": -2.15}, "principal_values_in_HSE06_MHz": [-64.9, -58.4, -58.3], "axis_of_b_in_HSE06": "-0.48 0.76 -0.44"}, {"nucleus": "²⁹Si", "count": 1, "place_Å": "2.83 3.05 -0.25", "from_the_nearest_atom_with_the_most_spin_Å": 4.85, "neighbours": "1 O at 1.63 Å and 3 N at 1.72 to 1.74 Å", "spin_on_each_atom": {"HSE06": 0.011, "DD-PBE0": 0.01, "r²SCAN": 0.011, "PBEsol": 0.012}, "spin_in_its_sphere_in_HSE06": {"s": 0.005, "p": 0.005}, "isotropic_a_MHz": {"HSE06": -49.6, "DD-PBE0": -47.5, "r²SCAN": -53.0, "PBEsol": -57.5}, "axial_b_MHz": {"HSE06": -1.91, "DD-PBE0": -1.9, "r²SCAN": -1.99, "PBEsol": -1.98}, "principal_values_in_HSE06_MHz": [-53.4, -47.7, -47.6], "axis_of_b_in_HSE06": "0.49 0.78 -0.40"}, {"nucleus": "²⁹Si", "count": 1, "place_Å": "1.19 0.34 -0.22", "from_the_nearest_atom_with_the_most_spin_Å": 2.38, "neighbours": "3 N at 1.79 to 1.83 Å and 1 Si at 2.38 Å", "spin_on_each_atom": {"HSE06": 0.262, "DD-PBE0": 0.263, "r²SCAN": 0.26, "PBEsol": 0.248}, "spin_in_its_sphere_in_HSE06": {"s": 0.001, "p": 0.046, "d": 0.028}, "isotropic_a_MHz": {"HSE06": -1.43, "DD-PBE0": 0.73, "r²SCAN": -9.51, "PBEsol": -11.7}, "axial_b_MHz": {"HSE06": -17.8, "DD-PBE0": -17.7, "r²SCAN": -18.5, "PBEsol": -17.5}, "principal_values_in_HSE06_MHz": [-37.0, 18.0, 14.7], "axis_of_b_in_HSE06": "0.14 0.12 0.98"}, {"nucleus": "²⁹Si", "count": 1, "role": "the one with the most spin in HSE06", "place_Å": "-1.19 0.34 -0.20", "neighbours": "3 N at 1.79 to 1.84 Å and 1 Si at 2.38 Å", "spin_on_each_atom": {"HSE06": 0.277, "DD-PBE0": 0.279, "r²SCAN": 0.275, "PBEsol": 0.26}, "spin_in_its_sphere_in_HSE06": {"p": 0.051, "d": 0.029}, "isotropic_a_MHz": {"HSE06": 14.9, "DD-PBE0": 17.1}, "axial_b_MHz": {"HSE06": -19.6, "DD-PBE0": -19.4, "r²SCAN": -20.3, "PBEsol": -19.1}, "principal_values_in_HSE06_MHz": [35.8, 33.1, -24.2], "axis_of_b_in_HSE06": "-0.03 0.09 1.00"}, {"nucleus": "¹⁴N", "count": 1, "place_Å": "1.88 0.49 -1.90", "from_the_nearest_atom_with_the_most_spin_Å": 3.52, "neighbours": "3 Si at 1.71 to 1.83 Å", "spin_on_each_atom": {"HSE06": 0.043, "DD-PBE0": 0.044, "r²SCAN": 0.044, "PBEsol": 0.043}, "spin_in_its_sphere_in_HSE06": {"s": 0.01, "p": 0.017}, "isotropic_a_MHz": {"HSE06": 31.4, "DD-PBE0": 31.3, "r²SCAN": 32.6, "PBEsol": 31.1}, "core's_part_of_a_in_HSE06_MHz": -0.72, "axial_b_MHz": {"HSE06": 1.35, "DD-PBE0": 1.39, "r²SCAN": 1.4, "PBEsol": 1.25}, "principal_values_in_HSE06_MHz": [34.1, 30.1, 29.9], "axis_of_b_in_HSE06": "0.82 0.25 -0.52", "quadrupole_coupling_eQVzz/h_MHz": {"HSE06": -2.26, "DD-PBE0": -2.27, "r²SCAN": -2.16, "PBEsol": -2.11}, "η_in_HSE06": 0.23}, {"nucleus": "¹⁴N", "count": 1, "place_Å": "-1.87 0.48 -1.90", "from_the_nearest_atom_with_the_most_spin_Å": 1.84, "neighbours": "3 Si at 1.71 to 1.84 Å", "spin_on_each_atom": {"HSE06": 0.04, "DD-PBE0": 0.041, "r²SCAN": 0.041, "PBEsol": 0.04}, "spin_in_its_sphere_in_HSE06": {"s": 0.009, "p": 0.015}, "isotropic_a_MHz": {"HSE06": 29.4, "DD-PBE0": 29.4, "r²SCAN": 30.5, "PBEsol": 29.3}, "core's_part_of_a_in_HSE06_MHz": -0.59, "axial_b_MHz": {"HSE06": 1.2, "DD-PBE0": 1.24, "r²SCAN": 1.25, "PBEsol": 1.11}, "principal_values_in_HSE06_MHz": [31.8, 28.3, 28.1], "axis_of_b_in_HSE06": "0.82 -0.24 0.52", "quadrupole_coupling_eQVzz/h_MHz": {"HSE06": -2.29, "DD-PBE0": -2.3, "r²SCAN": -2.19, "PBEsol": -2.14}, "η_in_HSE06": 0.23}, {"nucleus": "¹⁴N", "count": 1, "place_Å": "-1.84 1.86 0.48", "from_the_nearest_atom_with_the_most_spin_Å": 1.79, "neighbours": "3 Si at 1.72 to 1.79 Å", "spin_on_each_atom": {"HSE06": 0.028, "DD-PBE0": 0.028, "r²SCAN": 0.029, "PBEsol": 0.028}, "spin_in_its_sphere_in_HSE06": {"s": 0.005, "p": 0.004}, "isotropic_a_MHz": {"HSE06": 17.8, "DD-PBE0": 17.6, "r²SCAN": 19.9, "PBEsol": 18.4}, "core's_part_of_a_in_HSE06_MHz": 0.04, "axial_b_MHz": {"HSE06": 0.65, "DD-PBE0": 0.66, "r²SCAN": 0.71, "PBEsol": 0.64}, "principal_values_in_HSE06_MHz": [19.1, 17.3, 17.1], "axis_of_b_in_HSE06": "-0.55 0.76 -0.35", "quadrupole_coupling_eQVzz/h_MHz": {"HSE06": -2.26, "DD-PBE0": -2.28, "r²SCAN": -2.16, "PBEsol": -2.11}, "η_in_HSE06": 0.24}, {"nucleus": "¹⁷O", "count": 1, "place_Å": "0.00 2.40 2.56", "from_the_nearest_atom_with_the_most_spin_Å": 3.64, "neighbours": "2 Si at 1.63 Å", "spin_on_each_atom": {"HSE06": 0.04, "DD-PBE0": 0.04, "r²SCAN": 0.039, "PBEsol": 0.04}, "spin_in_its_sphere_in_HSE06": {"s": 0.001, "p": 0.015}, "isotropic_a_MHz": {"HSE06": -9.5, "DD-PBE0": -9.54, "r²SCAN": -9.88, "PBEsol": -9.21}, "core's_part_of_a_in_HSE06_MHz": 2.69, "axial_b_MHz": {"HSE06": -3.59, "DD-PBE0": -3.61, "r²SCAN": -3.89, "PBEsol": -3.59}, "principal_values_in_HSE06_MHz": [-16.7, -5.93, -5.89], "axis_of_b_in_HSE06": "0.00 0.80 0.59", "quadrupole_coupling_eQVzz/h_MHz": {"HSE06": -4.83, "DD-PBE0": -4.86, "r²SCAN": -4.57, "PBEsol": -4.54}, "η_in_HSE06": 0.16}], "agreement_between_methods": {"about": "Each is against HSE06. The overlap is 1 − Σ|s − s′|/Σ(|s| + |s′|) over all atoms, and is 1 where their spins are the same. The counts and the mean are over the shells above that have a principal value of 5 MHz or more in HSE06, and the mean is of the changes' sizes, in the principal value whose axis lies nearest to that of HSE06's largest.", "DD-PBE0": {"overlap_of_the_atoms'_spins": 0.99, "shells_with_the_same_sign_of_a": "7 of 8", "same_strongest_shell": true, "mean_change_in_the_largest_principal_value_percent": 3}, "r²SCAN": {"overlap_of_the_atoms'_spins": 0.99, "shells_with_the_same_sign_of_a": "8 of 8", "same_strongest_shell": true, "mean_change_in_the_largest_principal_value_percent": 11}, "PBEsol": {"overlap_of_the_atoms'_spins": 0.97, "shells_with_the_same_sign_of_a": "8 of 8", "same_strongest_shell": true, "mean_change_in_the_largest_principal_value_percent": 12}}, "host_crystal": {"space_group": "Cmc2_1", "primitive_cell_Å": ["0.0000 0.0000 4.8559", "4.4423 2.7505 0.0000", "-4.4423 2.7505 0.0000"], "supercell_matrix": [[-2, 2, 1], [-2, -2, -1], [0, -2, 1]], "nearest_image_Å": 13.5}, "run_times": ["a rough start in PBEsol or PBEsol+U, an HSE06 relaxation, and the couplings in HSE06 and then in the three other methods, in VASP (159 atoms): 5,975 s on 16 vCPUs (AMD EPYC)."]}